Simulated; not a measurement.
{"formula": "Ag5Al", "space_group": "Pmmn", "property": "orbital make-up of the electronic states", "method": {"name": "r²SCAN, with Löwdin's projections of the states", "program": "our DFT code", "known_error": "In our tests on 61 crystals, our DFT code and VASP agreed within 0.05 eV on a centre and 1 point on a share nine times in ten, but another choice of orbitals often changes a share by 10 to 60% of itself, and typically moves a centre by 0.1 eV, or by 0.3 for an early metal's d and 0.7 for a metal's p."}, "notes": ["Our DFT code projects the states on free atoms' orbitals, made orthogonal by Löwdin's method, and our own script averages over energy, so counts and shares are approximate.", "A shell's centre is the mean energy of the middle 80% of its filled states, over all its element's atoms, and its marks are the means around their 10% and 90% points. Its count includes its share of the bonds, so a formally empty shell has one too.", "Energies are from the Fermi level, and states are counted down to −12 eV, or −17 for Al 3p. A shell may have gaps between its marks, so its centre is a mean and needn't be a level. Weight in a distant band can pull a mark far out, and the centre too.", "Densities of states are of both spins, and are converged to about 5%, except beside narrow peaks and in dips. Those at the Fermi level are averaged over about 0.1 eV, so beside a steep edge they take in its tail."], "caution": "Some of these results are doubtful; see the notes after them.", "values": {"filled_shells": {"Ag 4d": {"electrons_per_atom": 9.8, "centre_eV": -5.09, "lower_mark_eV": -6.5, "upper_mark_eV": -3.7}, "Al 3p": {"electrons_per_atom": 2.7, "centre_eV": -3.44, "lower_mark_eV": -6.6, "upper_mark_eV": -0.5}}, "states_at_the_fermi_level_per_eV_per_atom": 0.31, "mean_states_per_eV_per_atom_in_ranges_from_the_fermi_level": {"−1.5 to 0 eV": 0.27, "−0.3 to 0 eV": 0.29, "0 to 0.3 eV": 0.28, "0 to 1.5 eV": 0.25}, "shares_at_the_fermi_level_percent": {"Al 3p": 34, "Ag 4d": 15, "the rest": 52}, "states_at_the_fermi_level_per_eV_per_atom_of_its_element": {"Ag 4d": 0.054, "Al 3p": 0.61}}, "structure": {"origin_choice": 2, "cell": {"a": 4.051, "b": 8.653, "c": 5.775}, "sites": [["Ag", "2a", 0.25, 0.25, 0.1268], ["Ag", "4e", 0.25, 0.5836, 0.6217], ["Ag", "4e", 0.25, 0.5872, 0.1284], ["Al", "2a", 0.25, 0.25, 0.6225]], "relaxed_in": "r²SCAN", "starting_structure": "a calculated one from the Alexandria database"}, "ground_state": {"method": "r²SCAN", "program": "our DFT code", "energy_above_hull_meV_per_atom": 30, "magnetic_order": "none"}, "notes_on_the_results": {"notes": ["Within 1.5 eV of the Fermi level the density of states, per eV and atom and averaged over about 0.1 eV, is highest (0.31) at the Fermi level. Within 1.5 eV of the Fermi level it is lowest (0.22) at the upper end of that range.", "The rest of the states lies in shells that aren't named, such as most elements' outer s, or in no orbital, as between the atoms. At the Fermi level it is so large that the named shells are a poor description. Most metals' empty p shells aren't projected on, so their neighbours' counts and shares take in part of that weight."]}, "run_times": {"this_property": ["Our DFT code, r²SCAN single point with density of states (12 atoms, 216 k-points, 1,536-point k-mesh for the density of states): 49 s on 16 vCPUs (Intel Xeon)."]}}